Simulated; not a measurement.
{"formula": "In6MoO12", "space_group": "R-3", "property": "point defect", "of": {"defect": "interstitial Mo"}, "method": {"name": "r²SCAN supercell at one k-point, searched from several starting structures in PBEsol, corrected for its size, and set against HSE06's band edges", "program": "VASP 6.6.1, with our DFT code for the band edges and the permittivity, and pydefect 0.10.1 for the correction"}, "notes": ["Charges from +6 to +2 were calculated, in a supercell of 76 atoms whose images lie 9.5 Å apart. There, at one mean-value k-point, away from Γ, VASP relaxed 15 defect structures with PBEsol, and then, with r²SCAN, the best at each charge that the defect held. A relaxation stops, often at its first step in the second functional, once it is predicted to gain under 4 meV more in the first or 8 meV in the second, and that gain is counted. One that runs out of steps may have up to 50 meV left. The size correction (after Kumagai and Oba) uses a static permittivity of 21 to 99 by axis.", "Each charge's spin was chosen at a k-point that splits degenerate levels, and in PBEsol unless another came close there, so a higher one may be the true one. Only its likeliest places were calculated, so a lower one may have been missed. Only the nearest neighbours are listed, so longer bonds may be left out.", "The remaining notes are on the crystal's structure and ground state.", "The gap in r²SCAN is typically 20 to 30% too narrow, by our tests."], "caution": "Some of these results are doubtful; see the notes after them.", "values": {"stable_charges": null, "transition_levels": null, "formation_energy_with_fermi_level_at_valence_band_top_eV": null, "formation_energy_with_fermi_level_in_mid_gap_eV": null}, "structure": {"cell": {"a": 9.508, "c": 8.951}, "sites": [["In", "18f", 0.0336, 0.2497, 0.6445], ["Mo", "3a", 0, 0, 0], ["O", "18f", 0.0172, 0.1768, 0.8814], ["O", "18f", 0.0195, 0.2187, 0.3946]], "relaxed_in": "r²SCAN", "starting_structure": "a calculated one from the Alexandria database"}, "ground_state": {"method": "r²SCAN", "program": "our DFT code", "energy_above_hull_meV_per_atom": 32, "magnetic_order": "none"}, "notes_on_the_results": {"notes": ["The band edges are HSE06's, by our DFT code, 3.7 eV apart. Aligned by the mean electrostatic potential, HSE06's valence-band top lies 0.74 eV below r²SCAN's, and its conduction-band bottom 0.20 eV above r²SCAN's, whose gap is 2.73 eV with the supercell's settings. Unless it is said below, a deep level stays put while those edges move, so its depth changes by that edge's shift.", "The defect's levels aren't settled, since at a charge of +6 the whole cell rearranged. Started from the same rearrangement, the perfect supercell gains nothing that matters in PBEsol, so the rearrangement is the defect's own, and reaches too far for this cell.", "The study goes on without counting those runs of the defect, so none of the numbers below is settled. As the Fermi level rises through the gap, the defect's charge goes from +6 to +4, then +3, then +2, then +1, then 0. (+6/+4) lies 2.43 eV above the valence-band top and 1.24 eV below the conduction-band bottom. It takes more than one electron at once, but there the charge +5 lies 0.09 eV higher, so near that a negative U isn't shown. (+4/+3) lies 2.92 eV above the valence-band top and 0.75 eV below the conduction-band bottom. (+3/+2) lies 3.02 eV above the valence-band top and 0.65 eV below the conduction-band bottom. (+2/+1) isn't settled: at a charge of +1, a further electron may well be held like the one before it, but this method can't show by how much. (+1/0) isn't settled: at a charge of +1, a further electron may well be held like the one before it, but this method can't show by how much. It isn't known whether the defect can turn negative.", "At a charge of +4, it has 6 O at 1.92 to 2.06 Å. At a charge of +3, with one unpaired electron and 76% of the atoms' spin on one Mo, it has 6 O at 1.96 to 2.13 Å. At a charge of +2, with two unpaired electrons and 77% of the atoms' spin on one Mo, it has 6 O at 2.06 to 2.16 Å and 1 Mo at 2.42 Å. At a charge of +6, it has 6 O at 1.92 Å.", "Formation energy, not settled: −2.53 eV with the Fermi level in mid-gap (−13.54 eV at the valence-band top and 4.54 eV or less at the conduction-band bottom), under the conditions of growth that favour the defect most, with a chemical potential, counted from the element at 0 K, of −2.00 eV for Mo, in equilibrium with solid In₂O₃ from the Materials Project, solid In₂Mo₃O₁₂ from the Materials Project and solid MoO₂ from the Materials Project. Under the conditions that favour it least, it costs 3.20 eV more. Where the energy is below zero, the defect would form until it had moved the Fermi level. These energies put the crystal 32 meV per atom above its competing phases of other formulas, so it is taken as level with them, which narrows the chemical potentials' range or fixes them.", "At a charge of +4 the defect can capture a hole from the valence-band top, which frees 2.34 eV. Its luminescence isn't settled, since its levels aren't, so these numbers are only for information. The atoms then move, by 1.7 amu^½ Å in mass-weighted distance, and give 0.96 eV to phonons, so the emission peaks at 1.38 eV. Of that relaxation, 0.42 eV is the correction for the cell's size, mostly for the ions' polarisation beyond it. The motion and its forces are only those within the cell. By the forces that set off that motion, the phonons' mean energy is 66 meV, and so the Huang–Rhys factor is 15. That makes the band 0.59 eV wide at half its height in the cold, and 0.64 eV at 300 K. The two states' parabolas cross 0.50 eV up, which is the classical barrier to capture without light. Any error in HSE06's gap passes into these energies. This capture is at the level (+5/+4), 2.34 eV above the valence-band top and 1.33 eV below the conduction-band bottom. That isn't among the levels above, since the state at a charge of +5 misses being stable by 0.09 eV where it comes nearest. In that state, with one unpaired electron and 45% of the atoms' spin on one Mo, it has 6 O at 1.92 to 1.99 Å.", "At a charge of +6 at least one starting structure didn't settle, or rearranged the whole cell, and is left out. Where Mo has a partly filled d or f shell, its levels are less sure, since r²SCAN misplaces such a shell. At a charge of +6 the correction for the cell's size is 1.7 eV. It takes the charge as a point, and hasn't been tested here at so high a charge, so what rests on that state is less sure than usual.", "These further numbers aren't settled. Another state at a charge of +6 isn't counted, since the whole cell rearranged. If it is counted, then by r²SCAN's own states, at +6, +5, +4, +3 and +2, (+6/+2) lies 0.65 eV below the conduction-band bottom. The formation energy in mid-gap is then −3.84 eV, under the conditions of growth that favour the defect most."], "on_the_method": {"known_error": "This sort of defect wasn't checked systematically, but donors' levels deeper than 0.1 eV were 0.4 eV from measured ones on average, and anion vacancies' 0.6 eV; formation energies were 0.5 eV off for Schottky and Frenkel pairs, nearly all in halides, and a like calculation of neutral oxygen vacancies was 0.8 eV off."}}, "run_times": {"this_property": ["Our DFT code, r²SCAN single point (19 atoms, 54 k-points): 9 s on 4 vCPUs (Intel Xeon 6975P-C).", "Our DFT code, HSE06 single point with band energies (19 atoms, 54 k-points, bands at 3 k-points): 57 s on 16 vCPUs (AMD EPYC).", "Our DFT code, r²SCAN single point with band energies (19 atoms, 100 k-points, bands at 4 k-points): 5 s on 16 vCPUs (Intel Xeon).", "Our DFT code, r²SCAN DFPT Γ-point phonons, permittivity and Born charges with their ground state (19 atoms, 81 k-points, further k-points of its own for the field's response): 62 s on 16 vCPUs (AMD EPYC).", "Our DFT code, r²SCAN DFPT Γ-point phonons with their ground state (19 atoms, 275 k-points): 84 s on 16 vCPUs (AMD EPYC).", "pydefect, finite-size charge corrections, 23 runs: 2 to 5 s each on 4 vCPUs, summing to 57 s.", "Its runs, timed or not, include those on the perfect crystal, and any on an element, but not those behind its hull of competing phases."]}}